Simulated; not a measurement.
{"formula": "Cs6AuBr2Cl3", "space_group": "C2/m", "property": "relaxed structure and formation energy", "method": {"name": "r²SCAN+rVV10", "program": "our DFT code"}, "notes": ["A learned potential took the relaxation's first steps, and DFT finished it. No distortion of lower symmetry was looked for, except any that an order of spins or orbitals brings, so the crystal may be unstable against one.", "The values with spin–orbit coupling rest on a further run, with no atom moved. All the others leave it out. In our tests on six compounds, our DFT code and VASP differed by 0.01 eV per atom on average in the coupling's effect on the formation energy.", "The hull is built from a list of measured and predicted phases of these elements, in the same method. Most of those were relaxed by a learned potential and then loosely by DFT, which in a few left the potential's cell as it was.", "In our tests the cohesive energies of 22 transition metals missed by 0.4 eV per atom on average, and a compound carries its elements' errors in proportion.", "A label such as Cs1 counts that element's sites, in the structure's order.", "The formation energy is relative to bcc Cs, fcc Au, solid Br₂ and Cl₂ molecules.", "Our list of phases has no other structure of this formula, so none was compared.", "In our tests on compounds of Rh, Ir, Pd, Pt or Au with oxygen or a halogen, the gap in r²SCAN+rVV10 was typically 30 to 50% narrower than HSE06's, which may itself be too wide."], "structure": {"cell": {"a": 21.761, "b": 4.981, "c": 10.002, "beta": 103.37}, "sites": [["Cs", "4i", 0.164, 0, 0.5901], ["Cs", "4i", 0.1689, 0, 0.0757], ["Cs", "4i", 0.497, 0, 0.2562], ["Au", "2a", 0, 0, 0], ["Br", "4i", 0.3337, 0, 0.6673], ["Cl", "2c", 0, 0, 0.5], ["Cl", "4i", 0.3331, 0, 0.1668]], "relaxed_in": "r²SCAN+rVV10", "before_relaxation": {"source": "a calculated one from the Alexandria database", "space_group": "C2/m", "cell": {"a": 22.337, "b": 5.105, "c": 10.268, "beta": 103.49}, "sites": [["Cs", "4i", 0.1645, 0, 0.5887], ["Cs", "4i", 0.1695, 0, 0.0767], ["Cs", "4i", 0.4973, 0, 0.2579], ["Au", "2a", 0, 0, 0], ["Br", "4i", 0.3335, 0, 0.6674], ["Cl", "2c", 0, 0, 0.5], ["Cl", "4i", 0.3331, 0, 0.1677]]}}, "values": {"formation_energy_eV_per_atom": -1.857, "energy_above_hull_meV_per_atom": 54, "cohesive_energy_eV_per_atom": 3.14, "band_gap_eV": 3.7, "gap_is_direct": false, "least_direct_gap_eV": 3.81, "density_g_per_cm3": 3.97, "volume_Å3_per_atom": 43.94, "magnetic_order": "none", "formation_energy_with_spin_orbit_eV_per_atom": -1.845, "band_gap_with_spin_orbit_eV": 3.65, "least_direct_gap_with_spin_orbit_eV": 3.72, "dimensions_of_bonding": 3, "is_polar": false, "nearest_neighbours_Å": {"Cs–Cl": 3.47, "Cs–Au": 3.58, "Cs–Br": 3.59}, "neighbours": {"Cs1": "3 Cl at 3.47 Å and 3 Br at 3.59 Å [CsCl₃Br₃ octahedron]", "Cs2": "3 Cl (2 at 3.47 and 1 at 3.48 Å), 1 Au at 3.58 Å and 2 Br at 3.59 Å", "Cs3": "3 Cl (1 at 3.47 and 2 at 3.48 Å), 2 Au at 3.58 Å and 1 Br at 3.59 Å [CsCl₃Br, with angles of 90, 92 and 177°]", "Au": "6 Cs at 3.58 Å [octahedron]", "Br": "6 Cs at 3.59 Å", "Cl1 and Cl2": "6 Cs at 3.47 to 3.48 Å"}, "lowest_mixture_of_other_formulas": [{"formula": "CsCl", "space_group": "Pm-3m", "share_of_atoms": 0.5, "formation_energy_eV_per_atom": -2.341, "structure_is_from": "the Materials Project"}, {"formula": "CsBr", "space_group": "Pm-3m", "share_of_atoms": 0.333, "formation_energy_eV_per_atom": -2.06, "structure_is_from": "the Materials Project"}, {"formula": "CsAu", "space_group": "Cmcm", "share_of_atoms": 0.167, "formation_energy_eV_per_atom": -0.321, "structure_is_from": "Alexandria"}], "energy_above_that_mixture_meV_per_atom": 54}, "notes_on_the_results": {"notes": ["The CsAu in the mixture lies 4 meV per atom below a measured form, which is in space group Pm-3m (COD 1517937).", "No moments survive from a start with parallel spins.", "The band gap is indirect, from the zone-boundary point k = (0.5, 0.5, −0.5) to the zone-boundary point k = (0, 0, 0.5). The least direct gap lies at the zone-boundary point k = (0.5, 0.5, −0.5). Here k is in the reciprocal axes of the conventional cell."], "on_the_method": {"known_error": "On compounds with a large volume per atom in our tests, it missed measured formation enthalpies by 0.06 eV per atom and volumes by 1.7% on average. Its competing phases and elements may have used any of our builds. Put on one zero, their energies agreed within 0.13 meV per atom in nine of ten, but about one magnetic run in fifty ended in another state."}}, "run_times": {"relaxation_and_ground_state": ["The learned potential PET-MAD, first guess at the structure, which DFT may not use (12 atoms): 16 s on 4 vCPUs (AMD EPYC).", "Our DFT code, r²SCAN+rVV10 single point, 2 runs (12 atoms): 17 s (15 k-points) and 30 s (25 k-points, spin-polarised) on 4 vCPUs (Intel Xeon).", "Our DFT code, r²SCAN+rVV10 relaxation, 2 runs (12 atoms): 16 s (25 k-points, 6 steps) and 21 s (96 k-points, 2 steps) on 16 vCPUs (Intel Xeon).", "Our DFT code, r²SCAN+rVV10 single point with band energies, 3 runs (12 atoms, 24 k-points): from 12 s (bands at 26 k-points) to 13 s (bands at 55 k-points) on 16 vCPUs (Intel Xeon), summing to 38 s.", "Our DFT code, r²SCAN+rVV10+SOC single point with band energies (12 atoms, 15 k-points, bands at 11 k-points): 24 s on 16 vCPUs (Intel Xeon).", "Together these used 31 vCPU-minutes."]}}